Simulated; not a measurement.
{"step": "Ir(acac)* + H* → Ir* + Hacac*", "abbreviations": {"Hacac": "acetylacetone (enol), C5H8O2", "acac": "acetylacetonate, C5H7O2"}, "face": "IrSi(011)", "about": "Part of a network of reactions for the thermal atomic layer deposition of IrSi on itself. The slab was cut from the crystal at rev-vdW-DF2's lattice (a = 5.556, b = 3.295, c = 6.265 Å), and is 7.4 Å thick, with its lowest 50% of atoms held and Si outermost. In rev-vdW-DF2 it had the lowest surface energy, by only 1 to 3%, of 38 endings of 9 low-index faces that aren't polar, each in its smallest cell, at chemical potentials midway between those of the film's equilibria with its two neighbouring solids. In rev-vdW-DF2's tests of this slab with Cl, CO and an adatom, a finer k-mesh than the energies' moved an energy of adsorption by up to 0.03 eV (1.6%), and more held layers by 0.07 eV (4.1%), where the percentages are of those energies' mean size.", "method": "Plane-wave PAW DFT in our DFT code. rev-vdW-DF2 made the structures and vibrations, from starts that learned potentials proposed, and r²SCAN+rVV10, optB88-vdW and RPBE are single points on those structures. optB88-vdW is close kin to rev-vdW-DF2, so their agreement shows little, and RPBE has no dispersion, so it binds large fragments too weakly. A star marks what is adsorbed. Each fragment is alone in its cell on a clean face, where a film that grows is crowded and rough. Energies are electronic, with no zero-point energy unless they say so. The slab is Ir48Si48, with its lowest 48 atoms held, in a cell of 1.57 nm² by 25 Å, with a dipole correction. Its k-mesh is 2×2 shifted for structures and 2×2 shifted for energies, which are extrapolated from a Gaussian smearing of 0.2 eV. Each energy had a search for lower electronic states. rev-vdW-DF2's also tested for a magnet, and the other methods have spin only where it found one. Wavenumbers are with the slab held still, so by the reduced mass the stretch of a bond to one of its atoms is too low, by up to about half where that atom is much the lighter. Reactants and products are each at their lowest found, and apart, from runs that aren't among those timed here. Atoms count as bonded within 1.22 times the sum of their covalent radii plus 0.1 Å, and hollows of different stacking aren't told apart.", "search": "The learned potential PET-MAD began 32 scans, and refined the lowest, which it also tried at 24 other places. Another learned potential climbed from 32 copies of the lowest tops. DFT tried 2 of the lowest paths, and a lower one may exist. Moves between sites and conformers are taken to be faster than the step. One calculator jumped between all these structures, which is the likely cause of any warning on its trajectory's energy.", "known_errors": ["Against 15 barriers of small molecules on Ru, Rh, Ir and NiAl, derived from measurements (three are those of functionals that match molecular beams, one of them RPBE), the mean absolute error was 0.41 eV (46% of the mean size) in rev-vdW-DF2, 0.50 (55%) in r²SCAN+rVV10, 0.35 (39%) in optB88-vdW and 0.16 (18%) in RPBE. On average rev-vdW-DF2 put the 7 from the gas 0.56 eV (77%) too low, the 5 splittings on the surface 0.29 eV (31%) too low and the 3 recombinations 0.28 eV (22%) too high. In rev-vdW-DF2, 29 differences between them of over 0.2 eV (0.87 on average) were 58% off, and 86% had the right sign. So rev-vdW-DF2 missed our pass mark (0.2 eV and 25%, with differences under 50% off and 85% right in sign). RPBE met it. Trends between faces are barely tested. No measured case had a halogen, a precursor or a large ligand, or was on Mo or a silicide.", "In all 26 whole reactions that were checked against tabulated enthalpies (of metal halides, carbonyls and RuO₄), all four methods put the way from the gaseous precursor to the film too far uphill, by a mean 1.6 to 1.9 eV a molecule (47% to 57% of the mean size). Their spread doesn't show this error, and how it's shared among the steps is unknown.", "A random 162 steps were searched again on PET-MAD alone, about three times as hard and from another seed. In rev-vdW-DF2 its top was over 0.1 eV lower (about 14% of a typical barrier) in 24, and that much higher in 11. Only 10 of the lower ones were converged saddles that lead to the products, and those were at most 0.5 eV lower.", "As a test of the program alone, VASP made r²SCAN+rVV10 single points on the same structures for 1099 steps of smaller fragments without spin. Its barriers differed from our DFT code's by a mean 0.004 eV (0.6% of their mean size), and by at most 0.03."], "outcome": "The top is a saddle that was converged on DFT's forces, with a negative curvature along its mode. DFT relaxations from its two sides gave the structures before and after it. Those could stop at 0.05 eV/Å, so either may be a shelf and no true minimum.", "top_above_the_reactants_eV": {"rev-vdW-DF2": 1.53, "r²SCAN+rVV10": 1.81, "optB88-vdW": 1.52, "RPBE": 1.48, "range": "0.33 eV, 21% of their mean size (0.29 eV without RPBE)"}, "reaction_energy_eV": {"rev-vdW-DF2": 0.56, "r²SCAN+rVV10": 0.72, "optB88-vdW": 0.62, "RPBE": 0.64, "range": "0.16 eV, 25% of their mean size (0.16 eV without RPBE)", "signs": "agree"}, "rates": {"about": "By transition-state theory, at kT/h over the highest in free energy of the top and the two sides, with no tunnelling, diffusion or count of equivalent paths. Where two fragments meet, a constant is per site, and is to be multiplied by both coverages. The adsorbate's atoms vibrate harmonically on a rigid slab, with imaginary modes and those under 50 cm⁻¹ raised to that, which understates the entropy of what is loosely bound.", "°C": [200, 300, 400], "forward": {"rev-vdW-DF2_zero_point_change_to_the_top_eV": -0.1, "rev-vdW-DF2_prefactor_over_the_top_at_300_°C_per_s": "9.1e+12", "log10_rate_constant_per_s": {"rev-vdW-DF2": [-2.3, 0.4, 2.3], "r²SCAN+rVV10": [-5.3, -2.1, 0.2], "optB88-vdW": [-2.3, 0.4, 2.3], "RPBE": [-1.8, 0.8, 2.7], "range": [3.5, 2.9, 2.5], "range_without_RPBE": [3.0, 2.5, 2.1]}}, "backward": {"rev-vdW-DF2_zero_point_change_to_the_top_eV": -0.23, "rev-vdW-DF2_prefactor_over_the_top_at_300_°C_per_s": "9.9e+13", "log10_rate_constant_per_s": {"rev-vdW-DF2": [6.0, 7.5, 8.6], "r²SCAN+rVV10": [4.6, 6.4, 7.6], "optB88-vdW": [6.7, 8.1, 9.1], "RPBE": [7.3, 8.6, 9.5], "range": [2.7, 2.2, 1.9], "range_without_RPBE": [2.1, 1.7, 1.5]}}}, "in_rev-vdW-DF2": {"apart": {"Ir(acac)*": "Ir to 4 Ir and 2 Si; O to 1 Si", "H*": "H to 1 Ir", "Ir*": "Ir to 4 Ir and 2 Si", "Hacac*": "C to 1 Ir; O to 1 Si; C to 1 Si"}, "along_the_path": {"before": {"eV_against_the_top_on_the_structures_mesh": -0.87, "parting_Ir1–O7_Å": 2.15, "forming_O7–H16_Å": 2.43, "bonded": "Ir to 4 Ir and 2 Si; O to 1 Si; H to 1 Ir"}, "top": {"eV_against_the_top_on_the_structures_mesh": 0.0, "parting_Ir1–O7_Å": 3.34, "forming_O7–H16_Å": 1.3, "bonded": "Ir to 4 Ir and 2 Si; O to 1 Si; H to 1 Ir"}, "after": {"eV_against_the_top_on_the_structures_mesh": -0.29, "parting_Ir1–O7_Å": 3.39, "forming_O7–H16_Å": 1.02, "bonded": "Ir to 4 Ir and 2 Si; O to 1 Si"}}, "at_the_top": {"bonds_to_the_slab_Å": {"Ir1–Si(s)": [2.25, 2.34], "Ir1–Ir(s)": [2.54, 2.65, 2.78, 2.79], "O15–Si(s)": [1.75], "H16–Ir(s)": [1.91]}, "own_bonds_Å": {"C2–C6": 1.5, "C6–O7": 1.28, "C6–C8": 1.43, "C8–C10": 1.39, "C10–C11": 1.49, "C10–O15": 1.33}, "bader_charge_e": -1.29, "bader_charges_e": {"Ir1": -0.88, "C2": 0.01, "C6": 0.79, "O7": -1.06, "C8": -0.06, "C10": 0.64, "C11": 0.01, "O15": -1.32}, "work_function_eV": {"clean": 4.95, "with_it": 4.23}, "d_band_centre_of_the_bonded_atoms_when_clean_eV": -2.11, "largest_move_of_a_slab_atom_Å": 0.62, "wavenumbers_cm-1": "1103i 46 60 77 87 104 127 131 140 157 167 198 224 255 326 386 433 532 546 582 613 647 757 807 906 975 992 998 1006 1011 1195 1292 1322 1340 1350 1391 1392 1422 1434 1484 1519 2774 2886 2937 3009 3009 3064 3085", "structure_Å": "Ir1 0.00 0.00 0.65; C2 0.65 4.23 3.62; H3 0.22 5.08 3.07; H4 1.73 4.41 3.72; H5 0.18 4.19 4.61; C6 0.45 2.96 2.84; O7 1.51 2.42 2.38; C8 -0.83 2.38 2.57; H9 -0.79 1.37 2.11; C10 -2.10 2.91 2.65; C11 -2.53 4.15 3.34; H12 -2.54 4.97 2.59; H13 -3.57 4.03 3.67; H14 -1.90 4.44 4.18; O15 -3.08 2.33 1.96; H16 1.48 1.84 1.22; Si(s) -0.14 0.22 -1.68; Ir(s) 1.87 1.41 -0.60; Ir(s) -2.42 -0.15 -0.72; Ir(s) -0.47 -2.14 -0.65; Ir(s) -0.74 2.39 -0.58; Si(s) 1.93 -1.16 0.48; Si(s) -3.07 2.08 0.22"}}, "run_times": ["a search for a fragment's poses with the learned potential PET-MAD (111 atoms): 1,038 s on 16 vCPUs (AMD EPYC).", "a search for a step's saddles with the learned potential PET-MAD (112 atoms): 2,817 s on 16 vCPUs (Intel Xeon).", "rev-vdW-DF2 search for a saddle and its ends in our DFT code, with the learned potential PET-MAD choosing the steps (112 atoms): 1,022 s on 16 vCPUs (AMD EPYC).", "rev-vdW-DF2 relaxation of a slab in our DFT code (96 atoms): 55 s on 16 vCPUs (AMD EPYC).", "rev-vdW-DF2 single point on a slab in our DFT code, with a search for lower electronic states, 3 runs (96 to 112 atoms): 29 to 443 s each on 16 vCPUs (AMD EPYC, Intel Xeon).", "r²SCAN+rVV10 single point on a slab in our DFT code, with a search for lower electronic states, 2 runs (96 to 112 atoms): 116 to 409 s each on 16 vCPUs (AMD EPYC, Intel Xeon).", "optB88-vdW single point on a slab in our DFT code, with a search for lower electronic states, 2 runs (96 to 112 atoms): 31 to 75 s each on 16 vCPUs (AMD EPYC, Intel Xeon).", "RPBE single point on a slab in our DFT code, with a search for lower electronic states, 2 runs (96 to 112 atoms): 21 to 98 s each on 16 vCPUs (AMD EPYC, Intel Xeon).", "searches for saddles and their ends with a learned potential, and not DFT (112 atoms): 29 s on one shared H100.", "rev-vdW-DF2 force constants of an adsorbate by finite differences in our DFT code, 3 runs (112 atoms): 618 to 921 s each on 16 vCPUs (AMD EPYC, Intel Xeon)."]}